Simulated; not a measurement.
{"film": "amorphous Ga–Zn oxide (Ga:Zn = 1:1)", "defect": "one added H", "method": "Plane-wave PAW DFT in VASP 6.6.1, with the potentials In_d, Ga_d_GW, Zn, O and H, at 450 eV, in a periodic amorphous cell of about 72 metal atoms, made self-consistent at the one k-point (¼, ¼, ¼). Each run begins with a rough one in PBEsol, which in a charged cell gives a BRMIX warning, as it starts from neutral atoms. Every run is a single point at a structure that r²SCAN relaxed in our DFT code, in a cell that a learned potential had quenched. A defect's structure is a minimum from a search about one site. It needn't be the lowest there, nor its charge the stable one. The cell has one defect for about 100 O, and a uniform background cancels any charge. Its O are matched to the perfect film's by the least movement, which also names any vacant site, and a distance from the defect is from the nearest of that site and its H. The O K edge is the absorption of X-rays by one O's 1s electron, in the dipole approximation, as the mean of three polarisations. The cell is made self-consistent, without spin, with a whole 1s electron or half of one taken from that O and from the cell, in the meta-GGA r²SCAN or LAK. With that density held, the empty levels are found at four special k-points. A line's energy is its level, plus the cost in total energy of the whole hole in the same functional, plus one constant for each method, which puts crystalline ZnO's highest peak at 537.6 eV, the median of seven published spectra, which span 1.1 eV. Lines are Gaussians, 1 eV wide at half height, and there are no vibrations or excitations of a second electron. Everything is for 528 to 548 eV. The edge is where the cross-section first reaches 0.25 Mb, the mean energy is weighted by it, and a peak is a maximum that stands out by 3% of the highest. An initial-state shift is the depth of r²SCAN's 1s level with no hole, less the mean in the perfect cell. For that, the levels of the half of the atoms that lie furthest from the defect are aligned with the perfect cell's. The O is the hydroxyl's, or at a vacancy the one within 4 Å whose level the vacancy changes most, up or down. It's compared with the O at the same site of the perfect film. A film's spectrum would be the mean over all its O. The initial-state shifts aren't corrected for the charged defect's periodic images or background. In, Ga and Zn count as bonded to O within 2.65, 2.35 and 2.5 Å, and to H within 2.45, 2.2 and 2.25, and H to O within 1.3.", "film's_making": "The film is modelled by 8 cubic, periodic and stoichiometric cells of 162 atoms, with no surface and no hydrogen of their own. A learned potential cooled each from a melt, at 10 K/ps from 1,900 to 700 K, at no pressure. r²SCAN relaxed the cells to zero pressure, though a cube keeps a shear stress of about 1 GPa, and aged them: it put a vacancy (neutral, and +2) or a proton at each O, or a hydride beside each metal atom, relaxed, undid that and relaxed again, and kept any form that was over 0.04 eV lower with no O–O or metal–metal bond. A wider search can still find lower ones. A sputtered or ALD film isn't made so, and its structure may differ.", "known_errors": "At three sites in r²SCAN with a whole hole, a 3×3×3 mesh in place of the four k-points changed the cross-section by 1% on average, and moved the edge and peaks by at most 0.1 eV, though a faint peak can come or go. No larger cell was tried, and no second code has repeated a spectrum.", "lab_check": "Six measured peaks of crystalline β-Ga₂O₃, In₂O₃ and Mg(OH)₂ were compared with our nearest ones. On the scale that we had fixed beforehand, from the highest peaks of ZnO and MgO, r²SCAN's with a whole hole were 1.0 eV off on average, or 30% of the peaks' spacing, which misses our bar of 15%. That matched different peaks of MgO, so after seeing the spectra we set the scale here on ZnO alone. On it the miss is 0.5 eV (15%) with a whole hole in either functional, which is no fresh test. Half a hole does as well on the oxides, but gives no separate first peak in the hydroxide. The heights weren't checked, and we found no measured spectrum of a film like these or of a defect.", "series": "O K edges: added H atoms in amorphous Ga–Zn oxide (Ga:Zn = 1:1)", "cell": {"name": "cell 7, site 116", "atoms_with_no_defect": "Ga36 Zn36 O90", "side_Å": 12.69, "film's_density_g/cm³": 5.17}, "charge": "+1", "hydrogen_is": "a hydroxyl", "atoms_within_4_Å_of_the_defect_or_described_below,_by_their_numbers_in_this_cell,_xyz_in_Å": "H 162: 0.00 0.00 0.00; O 157: 0.98 -0.05 -0.14; O 72: -1.62 0.36 0.62; Ga 18: -0.62 1.48 1.64; Ga 8: 1.47 1.60 -0.84; Zn 45: 1.08 -2.03 -0.49; O 93: -0.52 -2.42 0.61; O 123: 0.21 2.52 0.35; Ga 19: -2.24 -1.45 0.56; O 128: -2.44 -1.01 -1.38; Zn 46: -2.75 0.89 -0.90; O 116: 0.66 1.72 -2.49; O 79: 0.54 0.91 2.92; O 155: 0.53 -2.18 -2.36; Ga 35: -1.23 -1.64 -2.67; O 142: 2.74 -2.33 0.54; O 76: 3.48 0.41 -1.16; Zn 57: 3.67 -0.52 0.57; Ga 7: 1.96 -0.12 3.30; O 152: -2.19 -1.58 2.75; O 74: 2.71 2.90 -0.40", "about_this_form": ["The film doesn't go back once this defect is undone, so its changes include a lasting rearrangement."], "O": "atom 157", "is": "a hydroxyl's O", "neighbours_(and_how_many_O_each_metal_has)": "Ga at 1.86 Å (4 O), Zn at 2.02 Å (4 O); H at 0.986 Å", "from_the_defect_Å": 0.99, "in_the_perfect_film": "Ga at 1.89 Å (5 O), Ga at 1.97 Å (4 O), Zn at 2.05 Å (4 O), Zn at 2.11 Å (4 O)", "moved_from_there_Å": 0.35, "initial-state_shift_in_r²SCAN_eV": 0.44, "of_which_the_change_from_the_perfect_film_eV": 0.4, "absorption_in_the_perfect_film": {"cross-section_in_Mb_at_every_0.5_eV_from_528_eV": {"r²SCAN, whole hole": "0.00 0.00 0.00 0.00 0.00 0.00 0.01 0.03 0.08 0.19 0.38 0.61 0.84 0.96 1.00 0.93 0.92 0.94 0.88 0.91 0.98 1.03 1.06 0.99 0.82 0.67 0.56 0.44 0.35 0.31 0.31 0.33 0.32 0.29 0.28 0.28 0.28 0.29 0.31 0.32 0.31", "r²SCAN, half a hole": "0.00 0.00 0.00 0.00 0.00 0.00 0.02 0.05 0.12 0.22 0.34 0.49 0.63 0.79 0.91 0.93 0.94 0.95 0.97 1.01 1.05 1.17 1.29 1.29 1.21 1.10 0.88 0.65 0.51 0.45 0.44 0.43 0.39 0.36 0.35 0.34 0.33 0.35 0.37 0.36 0.36", "LAK, whole hole": "0.00 0.00 0.00 0.00 0.00 0.00 0.01 0.04 0.09 0.21 0.38 0.60 0.81 0.94 1.00 0.97 0.94 0.90 0.85 0.90 0.94 0.97 0.99 0.91 0.75 0.64 0.55 0.43 0.35 0.32 0.31 0.32 0.31 0.29 0.27 0.27 0.27 0.28 0.31 0.31 0.30"}, "peaks_in_eV_(and_Mb)": {"r²SCAN, whole hole": "534.9 (1.00), 536.4 (0.95), 538.9 (1.06)", "r²SCAN, half a hole": "539.2 (1.31)", "LAK, whole hole": "535.0 (1.00), 538.9 (0.99)"}, "edge_eV": {"r²SCAN, whole hole": 532.68, "r²SCAN, half a hole": 532.63, "LAK, whole hole": 532.62}, "mean_energy_eV": {"r²SCAN, whole hole": 538.67, "r²SCAN, half a hole": 539.14, "LAK, whole hole": 538.64}}, "absorption_with_the_defect": {"cross-section_in_Mb_at_every_0.5_eV_from_528_eV": {"r²SCAN, whole hole": "0.00 0.00 0.00 0.00 0.00 0.00 0.00 0.00 0.00 0.02 0.06 0.16 0.32 0.49 0.64 0.77 0.93 1.13 1.23 1.10 1.09 1.35 1.40 1.13 0.91 0.80 0.71 0.64 0.59 0.52 0.45 0.39 0.32 0.29 0.29 0.30 0.31 0.33 0.34 0.35 0.38", "r²SCAN, half a hole": "0.00 0.00 0.00 0.00 0.00 0.00 0.00 0.00 0.01 0.03 0.08 0.16 0.25 0.36 0.46 0.55 0.62 0.73 0.86 0.83 0.84 1.03 1.32 1.52 1.45 1.27 1.12 1.07 0.98 0.86 0.75 0.61 0.48 0.41 0.37 0.38 0.39 0.39 0.39 0.42 0.45", "LAK, whole hole": "0.00 0.00 0.00 0.00 0.00 0.00 0.00 0.00 0.00 0.02 0.06 0.15 0.29 0.45 0.62 0.78 0.97 1.16 1.24 1.09 1.07 1.30 1.36 1.10 0.88 0.76 0.69 0.63 0.59 0.50 0.43 0.39 0.34 0.30 0.29 0.30 0.31 0.32 0.32 0.33 0.36"}, "peaks_in_eV_(and_Mb)": {"r²SCAN, whole hole": "536.9 (1.23), 538.8 (1.43)", "r²SCAN, half a hole": "537.1 (0.87), 539.6 (1.53)", "LAK, whole hole": "536.9 (1.24), 538.8 (1.38)"}, "edge_eV": {"r²SCAN, whole hole": 533.8, "r²SCAN, half a hole": 534.0, "LAK, whole hole": 533.87}, "mean_energy_eV": {"r²SCAN, whole hole": 539.5, "r²SCAN, half a hole": 540.33, "LAK, whole hole": 539.5}}, "change_from_the_perfect_film_eV": {"edge": {"r²SCAN, whole hole": 1.12, "r²SCAN, half a hole": 1.37, "LAK, whole hole": 1.24}, "mean energy": {"r²SCAN, whole hole": 0.84, "r²SCAN, half a hole": 1.19, "LAK, whole hole": 0.86}}, "run_times": ["r²SCAN ground state, with core levels and field gradients, in VASP, 2 runs (162 to 163 atoms): 628 to 645 s each on 16 vCPUs (AMD EPYC).", "r²SCAN single point with a core hole, and its absorption at that density, in VASP, 2 runs (162 to 163 atoms): 1,763 to 2,372 s each on 16 vCPUs (AMD EPYC).", "r²SCAN single point with half a core hole, and its absorption at that density, in VASP, 2 runs (162 to 163 atoms): 1,728 to 1,765 s each on 16 vCPUs (AMD EPYC).", "LAK single point with a core hole, and its absorption at that density, in VASP, 2 runs (162 to 163 atoms): 1,771 to 2,448 s each on 16 vCPUs (AMD EPYC).", "LAK ground state, with core levels and field gradients, in VASP, 2 runs (162 to 163 atoms): 380 to 604 s each on 16 vCPUs (AMD EPYC)."]}